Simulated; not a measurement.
{"material": "amorphous Si₄₈Ba₂₉Nb₂₃ oxide", "nominal_atomic_percent": {"Ba": 10.27, "Nb": 8.14, "O": 64.6, "Si": 16.99}, "how_its_cells_were_made": "The learned potential PET-MAD-S 1.6 cooled 6 melts of about 99 atoms (starting temperature 3900 to 4500 K) at 86 to 99 K/ps, with its pressure corrected to DFT's, to 45% of their starting temperature, and then to 300 K in a few ps. VASP, in r²SCAN+rVV10 without spin, then relaxed each glass's atoms and volume at 0 K. Springs kept the hot anions from pairing. So fast a quench leaves more disorder than a real glass has, and the composition may really crystallise or unmix.", "cell": "Number 5 of 6. One cell's values scatter about the glass's.", "atoms_in_the_cell": {"Ba": 10, "Nb": 8, "O": 64, "Si": 17}, "structure": {"method": "A learned potential's quench, last relaxed in r²SCAN+rVV10 by our DFT code.", "cubic_cell_side_angstrom": 11.46, "positions_angstrom": {"Ba": [[6.14, 9.22, 1.26], [4.61, 7.97, 5.31], [3.16, 10.33, 9.32], [9.44, 4.6, 8.69], [11.1, 10.26, 0.05], [1.93, 2.98, 9.82], [0.46, 5.91, 2.35], [10.55, 0.51, 6.49], [9.12, 2.18, 1.68], [6.49, 11.41, 4.96]], "Nb": [[3.33, 1.95, 6.54], [7.52, 1.58, 9.76], [4.13, 3.89, 1.35], [8.18, 7.58, 3.65], [5.88, 7.24, 9.21], [0.32, 7.71, 7.75], [2.64, 0.57, 1.23], [1.63, 4.69, 6.56]], "O": [[5.89, 9.25, 9.65], [3.91, 0.82, 4.84], [10.96, 6.78, 9.41], [2.86, 2.47, 0.91], [4.97, 4.33, 3.98], [1.65, 6.27, 7.56], [5.15, 3.66, 11.11], [2.85, 5.04, 11.42], [1.72, 0.47, 11.15], [0.32, 5.09, 5.03], [11.29, 0.36, 9.11], [9.32, 4.3, 5.87], [10.87, 2.76, 10.39], [9.77, 2.24, 4.21], [9.61, 6.48, 4.4], [9.63, 4.89, 1.81], [4.48, 0.15, 0.86], [6.22, 0.35, 9.03], [4.68, 5.77, 1.42], [9.0, 6.18, 11.03], [5.26, 1.99, 6.51], [1.25, 8.85, 8.78], [6.5, 5.51, 9.8], [7.95, 7.1, 1.83], [6.78, 6.27, 4.43], [3.04, 1.07, 8.1], [5.5, 10.03, 7.14], [6.79, 2.91, 8.43], [5.28, 2.46, 2.0], [8.97, 10.99, 4.71], [1.64, 1.0, 5.77], [9.3, 8.66, 10.16], [1.93, 0.66, 3.02], [4.51, 7.28, 10.72], [7.8, 2.21, 6.06], [6.61, 0.13, 2.37], [2.77, 4.42, 2.73], [2.44, 10.12, 4.8], [3.08, 3.66, 7.46], [9.51, 8.87, 3.21], [4.87, 7.04, 7.82], [10.11, 8.83, 7.65], [0.41, 3.73, 7.47], [2.27, 10.0, 1.32], [6.91, 8.83, 4.01], [2.57, 7.4, 1.09], [0.83, 8.32, 5.9], [6.68, 1.27, 0.03], [2.62, 3.37, 5.1], [10.98, 7.69, 0.53], [3.04, 5.86, 5.09], [8.01, 10.17, 8.29], [10.42, 6.32, 6.93], [4.16, 8.75, 2.75], [9.14, 1.85, 8.55], [6.35, 4.39, 6.23], [10.07, 11.24, 2.17], [7.12, 4.89, 0.89], [1.51, 8.3, 3.26], [9.11, 0.76, 10.69], [7.68, 7.59, 8.41], [7.54, 3.73, 3.97], [11.4, 10.27, 4.29], [7.83, 3.34, 10.58]], "Si": [[1.1, 9.19, 4.59], [2.69, 8.67, 2.13], [6.42, 4.72, 4.62], [9.9, 10.44, 3.55], [6.59, 4.35, 10.92], [3.64, 6.41, 0.34], [8.81, 8.77, 8.58], [10.29, 1.44, 9.69], [6.37, 10.29, 8.44], [6.53, 2.9, 6.87], [5.8, 1.04, 1.36], [8.51, 5.71, 1.08], [3.36, 4.54, 4.24], [8.71, 3.09, 4.96], [10.15, 7.31, 10.7], [2.42, 0.29, 4.53], [10.31, 5.57, 5.54]]}}, "density": {"method": "The volume that VASP's r²SCAN+rVV10 gave after the learned potential's quench.", "known_error": "It was 4% from the measured density (root mean square) in 45 oxide glasses and dense films.", "g_per_cm3": 3.99}, "thermal_conductivity": {"method": "Calculated by the harmonic theory of Allen and Feldman, in r²SCAN+rVV10 without spin, by our plane-wave PAW DFT code. That relaxed the cell's atoms again at its volume, to 0.003 eV/Å, and found its force constants by perturbation theory, at 500 eV and Γ. They were interpolated to 4×4×4 wavevectors, with the long-ranged forces of the Born charges. A mode's diffusivity sums its couplings to the others by the heat flux, and we gave that sum's delta function a Gaussian's standard deviation of 1.2 meV, which is four spacings of the lower half of the modes. The modes have Bose–Einstein statistics, and the structure is frozen at every temperature. Anharmonicity, the long free paths of sound waves, any electrons' heat and a film's interfaces are left out.", "known_error": "It usually reads low, and it failed its check on films. For about 55 bulk oxide glasses at room temperature, it gave a median 0.8 of the measured value, and 0.65 to 1.1 for eight in ten. About a quarter of those were measured as diffusivities, which we multiplied by our own heat capacities. For 19 oxide and nitride films the median was 0.8 too, but that range was 0.5 to 1.6, and it predicted the changes between one laboratory's films no better than assuming none. In–Zn and In–Ga–Zn oxides read 0.45 to 0.75, and no oxide of Hf or Zr could be checked. Other temperatures are nearly unchecked, and the cold values can be much lower still, as Si₃N₄'s was at 100 K.", "cautions": ["Some of these results are doubtful; see the notes after them."], "at_300_k_w_per_m_k": 0.544, "along_x_y_and_z_at_300_k_w_per_m_k": [0.516, 0.582, 0.535], "by_temperature_w_per_m_k": {"100 K": 0.325, "150 K": 0.412, "200 K": 0.47, "250 K": 0.512, "300 K": 0.544, "400 K": 0.589, "500 K": 0.618, "600 K": 0.636}, "notes_on_the_results": {"cautions": ["In this cell, some interpolated modes away from Γ are imaginary, and are left out."]}}, "dielectric_response": {"method": "Perturbation theory in r²SCAN+rVV10 by our DFT code, on a shifted 2×2×2 mesh, with the ions' part from the harmonic modes at Γ. One soft mode can dominate that part in a cell.", "known_error": "These weren't themselves checked against measurements. In 356 oxide cells both constants were a median 2% above those of a method in VASP, whose static constant erred by about 25% against measured oxides. That one was 1.6 to 1.8 times too high for five of nine films with much La or Zr, and only 0.4 to 0.6 of the four highest measured constants, those of Nb₂O₅, SrTa₂O₆, LaLuO₃ and a bismuth borate.", "electronic_dielectric_constant": 3.09, "static_dielectric_constant": 12.9, "mean_born_charges_e": {"Ba": 2.75, "Nb": 5.25, "O": -1.97, "Si": 3.32}}, "run_times": ["r²SCAN+rVV10 relaxation, perturbation theory with a field and Allen–Feldman sums in our DFT code (99 atoms): 538 s on 16 vCPUs (AMD EPYC)."]}